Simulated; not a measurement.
{"film": "amorphous TeO₂", "guest": "Mn", "charge": "0", "method": "Plane-wave PAW DFT in our DFT code, at Γ, in fixed periodic cells with one added atom of the guest. Many starts were proposed by a learned potential, and r²SCAN found every structure here, with a cutoff of 330 eV, coarse grids and a held total spin. Energies are single points at those structures, with a free spin and the program's search for lower electronic states, in r²SCAN, r²SCAN+rVV10 and PBEsol at 570 eV, and in HSE06 and DD-PBE0 at 510 eV. (The cutoffs are smooth, and the program's warnings quote their upper ends, 10% higher.) Another method may prefer another site, spin or path than r²SCAN's. DD-PBE0 is PBE0 with 1/ε∞ of exact exchange, here 0.22. A full shell with a wide gap was tested for a magnetic state only in r²SCAN. There is no spin–orbit coupling, and no thermal or zero-point term. A cell's highest filled and lowest empty Kohn–Sham levels are given where they lie at the guest, shifted for its images, which can put them outside the gap.", "cells": "The film is modelled by 6 periodic cells, with no surface, which were chosen from 8 for a low energy and a wide gap. First the learned potential PET-MAD-S 1.6 quenched them from the melt at a median rate of about 50 K/ps, with springs to keep hot anions from pairing. r²SCAN, in an earlier build of our DFT code, then aged each by keeping whichever of over 100 local disturbances lowered it, and r²SCAN+rVV10 relaxed it to zero stress. This record uses 2 of them.", "check_against_measurements": "This film and charge haven't been checked. In the method's main check, which it missed, singly charged ions' barriers in SiO₂ and As₂Se₃ were about a quarter too low. Six looser comparisons were from 56% too low to 31% too high, and four disputed or doubtful measurements were missed by factors of 2 to 9.", "known_errors": "Cells' barriers scatter by a median 21% of their mean. A missed chain leaves a barrier too high, and a missed site too low. Searched twice as hard from another seed, 11 barriers under 2.8 eV moved by a mean of 7% (37% at worst). Higher ones are usually too high: 11 moved by a mean of 12% (39% at worst), mostly downwards. The RPA, at r²SCAN's structures, differed from 113 full shells' barriers by a mean of 4%, and VASP's r²SCAN from 14 barriers by 1%. In cells four times as large, 9 barriers at charge +1 moved by a mean of 1.4%, and 3 other saddles weren't found again. Real films have rarer and deeper traps, and other defects, than a few small cells do.", "film_alone": {"atoms_in_a_cell": {"O": 68, "Te": 34}, "density_g_per_cm3": 5.61, "r²SCAN_permittivity_at_Γ_as_a_median_of_three_cells": {"static": 24.56, "optical": 4.49}, "gap_at_Γ_eV": {"r²SCAN": 3.12, "r²SCAN+rVV10": 3.09, "PBEsol": 2.74, "HSE06": 3.91, "DD-PBE0": 4.42}}, "definitions": "A cell's barrier is the highest top on the lowest chain of hops found that takes the guest from its lowest site to a site at least 10 Å away, and counts from the lowest site. The search, in r²SCAN, pulled the guest from the low sites in many directions, ran elastic bands between some of them, converged the saddles that mattered, and relaxed to both sides of each. The other methods were run only at the first site and r²SCAN's one or two highest tops, so they can miss their own highest. It's that atom's own barrier, with no field and no other defect. The charge is the whole cell's, and the barrier has no correction for its images. The film's strain energy is that of its atoms as they stand, with the guest taken away, over the untouched film. Its lasting change compares the last site with the first, each emptied and relaxed. Two of the film's atoms count as bonded up to 0.33 Å over their covalent radii's sum, unless both are Si, Ge, B or P and they share two or more N, O or C neighbours. A bond is listed as broken or made only if their distance also changes by over 0.5 Å, and a metal's contacts with metals, Si or Ge aren't listed.", "this_charge's_mean_energy_over_the_stablest_at_mid-gap_eV": {"HSE06": 0.74}, "mean_barrier_eV": {"r²SCAN": 1.38, "r²SCAN+rVV10": 1.39, "PBEsol": 1.32, "HSE06": 1.39, "DD-PBE0": 1.38}, "methods_spread_percent_of_r²SCAN's": 5, "methods_agree_on_the_cells'_order": true, "rates": {"about": "log₁₀ of the rate a second of such a move, from each method's mean barrier, with an assumed prefactor of 10¹³ a second, no field, and the film and the charge unchanged. An error of 0.2 eV is 1.5 powers of ten at 400 °C.", "100 °C": {"r²SCAN": -5.6, "r²SCAN+rVV10": -5.8, "PBEsol": -4.8, "HSE06": -5.8, "DD-PBE0": -5.6, "r²SCAN's_slowest_and_fastest_cells": [-6.2, -5.1]}, "400 °C": {"r²SCAN": 2.7, "r²SCAN+rVV10": 2.6, "PBEsol": 3.1, "HSE06": 2.6, "DD-PBE0": 2.7, "r²SCAN's_slowest_and_fastest_cells": [2.3, 3.0]}}, "by_cell": {"cell 1": {"search": "672 pulls and 18 bands met 216 sites and 63 converged saddles, in 22,657 force calls, of which the last 3,787 gained little or nothing. It had gone on from a lower site that was found after it first ended.", "barrier_eV": {"r²SCAN": 1.42, "r²SCAN+rVV10": 1.43, "PBEsol": 1.36, "HSE06": 1.44, "DD-PBE0": 1.43, "r²SCAN in VASP 6.6.1": 1.42}, "r²SCAN": {"lowest_site": {"film's_bonds_changed": {"broken": {"Te–O": 23}, "made": {"Te–O": 29}}, "neighbours_Å": "O 1.98, O 1.99, O 2.01, O 2.05", "guest's_Bader_charge_e": 1.48, "cell's_moment_μB": 5.0, "guest's_Hirshfeld_moment_μB": 4.41, "highest_filled_level": {"over_the_film's_valence_edge_eV": 1.08, "share_on_the_guest": 0.61}, "film's_strain_energy_eV": 4.97, "atoms_within_3.6_Å_of_the_guest_xyz": "O 0.45 -1.45 -1.28; O -1.56 1.17 0.37; O 0.90 -0.54 1.71; O 1.49 1.40 -0.11; O -1.95 -1.22 1.42; Te -1.25 -2.26 -1.32; Te 3.19 0.40 0.19; Te -2.83 0.39 1.58; Te 1.31 2.17 2.12; O -1.65 -0.83 -2.77; Te -0.06 -0.98 3.26; O -1.17 0.66 3.25; O -0.50 -3.55 0.05"}, "highest_top": {"distance_from_the_lowest_site_Å": 2.5, "film's_bonds_changed_since_then": {"broken": {"Te–O": 1}}, "neighbours_Å": "O 2.00, O 2.08, O 2.09, O 2.19, O 2.48", "guest's_Bader_charge_e": 1.49, "cell's_moment_μB": 5.0, "guest's_Hirshfeld_moment_μB": 4.45, "highest_filled_level": {"over_the_film's_valence_edge_eV": 1.13, "share_on_the_guest": 0.46}, "film's_strain_energy_eV": 4.99, "atoms_within_3.6_Å_of_the_guest_xyz": "O 0.84 1.69 0.66; O -1.97 0.66 0.15; O -0.61 -1.64 -1.15; O 1.05 -1.72 0.85; O 0.78 0.00 -2.36; Te -0.02 1.41 2.42; Te 1.20 -2.21 -1.57; Te -1.09 -0.07 -2.79; O 1.80 0.06 2.64; O -0.55 -1.56 2.88; O -1.60 3.00 -1.18"}, "hops": [{"top_eV": 1.42, "neighbours_at_the_top_Å": "O 2.00, O 2.08, O 2.09, O 2.19, O 2.48", "next_site_eV": 0.99, "neighbours_there_Å": "O 2.02, O 2.06, O 2.09, O 2.09, Te 2.79, Te 2.87", "guest_moves_Å": 3.8, "film's_largest_move_Å": 0.8, "lesser_sites_passed": 1}, {"top_eV": 1.22, "neighbours_at_the_top_Å": "O 2.04, O 2.07, O 2.08, O 2.09, Te 2.85, Te 2.87", "next_site_eV": 0.8, "neighbours_there_Å": "O 2.02, O 2.08, O 2.09, O 2.15, O 2.16, Te 2.88", "guest_moves_Å": 0.3, "film's_largest_move_Å": 1.5, "lesser_sites_passed": 1}, {"top_eV": 1.21, "neighbours_at_the_top_Å": "O 1.92, O 1.98, O 2.01, O 2.58, Te 3.12", "next_site_eV": 0.75, "neighbours_there_Å": "O 2.01, O 2.05, O 2.05, O 2.22, O 2.29, Te 3.01", "guest_moves_Å": 2.4, "film's_largest_move_Å": 0.9, "lesser_sites_passed": 1}, {"top_eV": 1.07, "neighbours_at_the_top_Å": "O 1.96, O 1.96, O 2.03, O 2.21, Te 3.06", "next_site_eV": 0.23, "neighbours_there_Å": "O 1.99, O 2.00, O 2.01, O 2.05, Te 2.94", "guest_moves_Å": 1.9, "film's_largest_move_Å": 1.6, "lesser_sites_passed": 2}, {"top_eV": 1.1, "neighbours_at_the_top_Å": "O 2.04, O 2.06, O 2.15, O 2.23, O 2.62", "next_site_eV": 0.76, "neighbours_there_Å": "O 2.02, O 2.06, O 2.09, O 2.21, O 2.30", "guest_moves_Å": 3.4, "film's_largest_move_Å": 1.1, "lesser_sites_passed": 2}], "film's_bonds_changed_at_the_end": {"broken": {"Te–O": 4}, "made": {"Te–O": 3}}, "lasting_change_in_the_film_eV": -0.24}}, "cell 2": {"search": "239 pulls and 12 bands met 117 sites and 25 converged saddles, in 8,410 force calls, of which the last 3,841 gained little or nothing.", "barrier_eV": {"r²SCAN": 1.34, "r²SCAN+rVV10": 1.36, "PBEsol": 1.29, "HSE06": 1.35, "DD-PBE0": 1.34}, "r²SCAN": {"lowest_site": {"film's_bonds_changed": {"broken": {"Te–O": 3}, "made": {"Te–O": 1}}, "neighbours_Å": "O 2.06, O 2.10, O 2.15, O 2.15, O 2.27, Te 3.32", "guest's_Bader_charge_e": 1.5, "cell's_moment_μB": 5.0, "guest's_Hirshfeld_moment_μB": 4.51, "highest_filled_level": {"over_the_film's_valence_edge_eV": 1.07, "share_on_the_guest": 0.2}, "film's_strain_energy_eV": 4.48, "atoms_within_3.6_Å_of_the_guest_xyz": "O 1.78 -0.86 0.58; O -1.33 0.03 -1.62; O -1.27 1.71 0.33; O -1.27 -0.84 1.52; O 0.91 -0.99 -1.83; Te 1.75 -2.52 -1.06; Te -2.34 1.87 -1.25; Te 1.96 2.12 -1.63; Te 0.19 2.89 1.67; O -0.58 1.68 2.91; Te -0.65 -0.69 -3.28; Te -2.10 0.19 2.82; Te 2.68 -0.78 2.23; O 2.47 1.09 2.37"}, "highest_top": {"distance_from_the_lowest_site_Å": 5.2, "film's_bonds_changed_since_then": {"broken": {"Te–O": 2}, "made": {"Te–O": 2}}, "neighbours_Å": "O 1.93, O 1.97, O 2.02, Te 3.06", "guest's_Bader_charge_e": 1.47, "cell's_moment_μB": 5.0, "guest's_Hirshfeld_moment_μB": 4.5, "film's_strain_energy_eV": 5.31, "atoms_within_3.6_Å_of_the_guest_xyz": "O -1.24 -1.40 -0.47; O 1.79 -0.11 0.80; O -0.90 0.04 1.80; O -0.67 2.65 0.02; O 1.99 -1.89 -1.15; Te 1.01 2.70 -1.03; O -2.89 1.06 0.16; Te -2.73 -0.19 1.55; Te 1.70 -0.15 2.68; O 1.53 1.84 2.45"}, "hops": [{"top_eV": 0.77, "neighbours_at_the_top_Å": "O 1.96, O 2.02, O 2.14, Te 2.58", "next_site_eV": -0.01, "neighbours_there_Å": "O 2.01, O 2.08, O 2.12, O 2.12, O 2.27", "guest_moves_Å": 3.5, "film's_largest_move_Å": 1.0, "lesser_sites_passed": 2}, {"top_eV": 0.95, "neighbours_at_the_top_Å": "O 1.98, O 2.19, O 2.20, O 2.21, O 2.33", "next_site_eV": 0.68, "neighbours_there_Å": "O 2.00, O 2.08, O 2.11, O 2.22, O 2.33", "guest_moves_Å": 1.8, "film's_largest_move_Å": 1.4}, {"top_eV": 1.22, "neighbours_at_the_top_Å": "O 1.94, O 2.03, O 2.06, O 2.08", "next_site_eV": 0.94, "neighbours_there_Å": "O 2.01, O 2.01, O 2.03, O 2.07", "guest_moves_Å": 1.3, "film's_largest_move_Å": 1.1}, {"top_eV": 1.34, "neighbours_at_the_top_Å": "O 1.93, O 1.97, O 2.02, Te 3.06", "next_site_eV": 0.16, "neighbours_there_Å": "O 2.00, O 2.02, O 2.12, O 2.16, O 2.18", "guest_moves_Å": 3.2, "film's_largest_move_Å": 1.6, "lesser_sites_passed": 2}, {"top_eV": 1.28, "neighbours_at_the_top_Å": "O 2.08, O 2.14, O 2.16, O 2.16, O 2.41, Te 3.34", "next_site_eV": 0.75, "neighbours_there_Å": "O 1.99, O 2.02, O 2.07, O 2.15", "guest_moves_Å": 3.7, "film's_largest_move_Å": 1.5, "lesser_sites_passed": 2}, {"top_eV": 1.08, "neighbours_at_the_top_Å": "O 1.96, O 2.01, O 2.15, O 2.27", "next_site_eV": 0.29, "neighbours_there_Å": "O 2.02, O 2.08, O 2.13, O 2.16, O 2.31", "guest_moves_Å": 5.0, "film's_largest_move_Å": 1.1, "lesser_sites_passed": 2}], "film's_bonds_changed_at_the_end": {"broken": {"Te–O": 2}}, "lasting_change_in_the_film_eV": 0.0}}}, "run_times": ["further relaxations at one charge, in r²SCAN at the searches' cutoff, in our DFT code, 2 runs (103 atoms): 179 to 180 s each on one H100.", "a stretch of the search for hops, in r²SCAN at the searches' cutoff, in our DFT code, 5 runs (103 atoms): 698 to 1,571 s each on one H100.", "bands that could complete a lower chain, in r²SCAN at the searches' cutoff, in our DFT code, 3 runs (103 atoms): 55 to 77 s each on one H100.", "relaxations of the film with the guest taken out, in r²SCAN at the searches' cutoff, in our DFT code, 3 runs (102 atoms): 445 to 884 s each on 4 vCPUs (AMD EPYC 9755).", "single points in r²SCAN, with the search for lower states, in our DFT code, 8 runs (102 to 103 atoms): 151 to 1,517 s each on 8 vCPUs (AMD EPYC 9755).", "single points in r²SCAN, then r²SCAN+rVV10, then PBEsol, with the search for lower states, in our DFT code, 5 runs (103 atoms): 374 to 549 s each on 8 vCPUs (AMD EPYC 9755, AMD EPYC 9845).", "single points in HSE06, then DD-PBE0, with the search for lower states, in our DFT code, 5 runs (103 atoms): 28 to 43 s each on one H100."]}